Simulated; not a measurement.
{"formula": "BaZn2Sb2", "space_group": "Pnma", "property": "Bader charges", "method": {"name": "r²SCAN+rVV10, with Bader's analysis of the density", "program": "our DFT code", "known_error": "In our tests on over 100 crystals, our DFT code's and VASP's mean charges of an element differed by 0.01 e in the median, and by about 0.3 e at most, in perchlorates, where our DFT code's match a calculation with all the electrons."}, "notes": ["Sites are numbered by element in the order of the structure's list, and are given only where an element's atoms differ by 0.05 e or more.", "A Bader charge is not an oxidation state: in a salt it's usually smaller, and in an alloy it also counts how the atoms share the space.", "Our own script averages the atoms' charges, and gives any maximum of the density on a bond between two like atoms of a non-metal or metalloid to those atoms.", "The values leave out spin–orbit coupling."], "caution": "The crystal's structure or ground state is in some doubt; see the notes after the results.", "values": {"mean_charges_e": {"Ba": 1.34, "Zn": 0.26, "Sb": -0.93}, "charges_of_unlike_sites_e": {"Sb1": -0.88, "Sb2": -0.97}, "mean_basin_volumes_Å3": {"Ba": 28.5, "Zn": 17.9, "Sb": 36.3}}, "structure": {"cell": {"a": 10.523, "b": 4.495, "c": 11.578}, "sites": [["Ba", "4c", 0.2452, 0.25, 0.1775], ["Zn", "4c", 0.0516, 0.25, 0.8801], ["Zn", "4c", 0.0975, 0.25, 0.4513], ["Sb", "4c", 0.3501, 0.25, 0.4628], ["Sb", "4c", 0.476, 0.25, 0.8385]], "relaxed_in": "r²SCAN+rVV10", "starting_structure": "a calculated one from the Materials Project"}, "ground_state": {"method": "r²SCAN+rVV10", "program": "our DFT code", "energy_above_hull_meV_per_atom": 0, "magnetic_order": "none"}, "notes_on_the_results": {"notes": ["The remaining notes are on the crystal's structure and ground state.", "Learned potentials relaxed some other structures of this formula and put them higher, and DFT didn't calculate them, so one may still be lower.", "In r²SCAN+rVV10, a gap as narrow as this crystal's is often half the real one, or less."]}, "run_times": {"this_property": ["Our DFT code, r²SCAN+rVV10 single point with Bader charges (20 atoms, 192 k-points): 33 s on 16 vCPUs (AMD EPYC)."]}}